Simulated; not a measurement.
{"title": "First ligand exchange, on amorphous SiO₂ with 4.1 OH per nm²: SiMe₄ binds at O–H and loses Me as CH₄", "sort": "first ligand exchange", "process": "Steps of this sort occur in a precursor's half-cycle of atomic layer deposition. These molecules and this surface are one of many combinations that were calculated for comparison, and need not be a working process.", "equation": "O–H* + SiMe₄ → O–SiMe₃* + CH₄", "notation": "A star marks what is bound to the surface. Me is methyl.", "surface": "amorphous SiO₂ with 4.1 OH per nm²", "molecules": ["SiMe₄, tetramethylsilane", "CH₄, methane"], "series": [{"series": "on several surfaces: SiMe₄ binds at X–H and loses Me as CH₄", "what_changes": "the surface", "here": "amorphous SiO₂ with 4.1 OH per nm²"}, {"series": "on amorphous SiO₂ with 4.1 OH per nm²: SiL₄ binds at O–H and loses L as HL", "what_changes": "the ligand L", "here": "Me"}, {"series": "on amorphous SiO₂ with 4.1 OH per nm²: a precursor of Si binds at O–H and loses Me as CH₄", "what_changes": "the rest of the precursor", "here": "SiMe₄"}], "method": {"slab": "The slab was cut from a glass that the learned potential PET-MAD-S 1.6 quenched from the melt, and that r²SCAN+rVV10 relaxed to zero stress. Its lower part is held, and the cut bonds there are capped with H or OH. That potential chose which silanols to condense, and annealed the top, and r²SCAN+rVV10 then chose among several forms. This is one patch of 1.5 nm² of one glass, whose sites differ from each other and from other patches'. It has strained small rings, and hollows about 5 Å deep. For this record DFT relaxed all but the 34 held atoms of the slab's 101 (Si₂₉H₁₂O₆₀), in a periodic cell of 12.05 by 12.04 Å at 91° (1.45 nm²) that is 27.5 Å high. Any DFT that went into making the slab beforehand, as for its lattice constants, was done in our DFT code, another plane-wave PAW code.", "dft": "Plane-wave PAW DFT in VASP 6.6.1, with a cutoff of 500 eV, the Γ point alone, Gaussian smearing of 0.01 eV and a dipole correction. Each gas is one molecule in a box, at the same cutoff. The PAW datasets are VASP's C_GW_new, H_GW, O_GW_new and Si, whose projectors are applied in real space on slabs. Structures were converged on r²SCAN+rVV10's own forces, to 0.03 eV/Å unless a doubt says otherwise, by our optimiser, in which a learned potential only chooses the next point. Each energy is then a single point from a fresh start, with its total moment held at a whole number. Where a closed shell on a slab had orbitals that polarise easily, or a narrow gap, a start with opposed moments was tried too, and a triplet if that won, if the gap was narrow or, in r²SCAN+rVV10, if one atom had filled and empty levels close together. A molecule with a small gap was tried at other total moments. Other methods began from r²SCAN+rVV10's moments, and on a slab kept an open shell's total. The lowest state is given, and that search can miss a lower one. The values in HSE06-D3(BJ), rev-vdW-DF2 and RPBE are such single points on r²SCAN+rVV10's structures, and not those methods' own minima or saddles. RPBE has no dispersion term, so can put a state that dispersion binds, as it does a large adsorbed molecule, far too high. Short launches in RPBE start each run, seed its spins, and print the charges of r²SCAN+rVV10's orbitals, which they then hold still. Their energies and forces, of which VASP can warn, aren't used.", "search": "Paths were searched with the potential PET-MAD (PET-MAD-S 1.6, learned from r²SCAN without spin), with D3(BJ) added. From 14 choices of reacting atoms it relaxed 256 poses with the bonds half made, tried to climb from 33 of them to saddles, and drove the bonds from 20 other starts, and found 53 paths, repeats included. The choices were of these sorts: at an OH bonded to one Si, with that group's own hydrogen; at an OH bonded to one Si, whose proton is passed on by an OH bonded to one Si. A second learned potential made 192 further searches for saddles and relaxed 200 poses of the adsorbed gas. The path that is given began as the second potential's proposal. 10 of the lowest paths were then tried in DFT. The record gives one that runs downhill from the gas if there is one, and otherwise the lowest, preferring those without side reactions. Each saddle has a negative curvature in DFT, and was followed down on both sides. A lower path, or another reaction altogether, may exist. Any barrier between the gas and the path's start wasn't searched for in DFT.", "clusters": "A value “on a cluster” is the slab's in HSE06-D3(BJ), plus the named method's less HSE06-D3(BJ)'s on C4H16OSi2, which is cut from each structure around the reacting atoms, with H on its 3 cut bonds. A gas is its own cluster. Those runs are PySCF's, all-electron and scalar-relativistic (X2C), with density fitting and no counterpoise correction. The functionals are in x2c-TZVPPall with added diffuse functions, and the VV10 and rVV10 terms are evaluated on densities that were converged without them. CCSD(T) is on restricted Hartree–Fock orbitals in x2c-TZVPPall, with a frozen core, and without the empty natural orbitals that MP2 and HSE06 hardly fill. MP2 adds those orbitals and the step to x2c-QZVPPall with diffuse functions, without extrapolating. Whatever the cluster leaves out, such as most of a molecule's binding by dispersion, stays the hybrid's. As a test of the cut, the change from r²SCAN+rVV10 to HSE06-D3(BJ) in the barrier differs by 0.02 eV between cluster and slab, or 1% of that value. In six other cases, ωB97M-V's values on a cluster lay a mean 0.07 eV (6%) from its values on the whole slab in our DFT code, mostly binding more, and 0.19 eV (25%) for one adsorption.", "zero_point_terms": "They are harmonic, from the vibrations of 20 atoms at and around the reacting bonds, with all the others held. Each is for r²SCAN+rVV10's own states, and needn't suit a method whose value is between others. DFT's are from central differences of 0.03 Å, which soften the turning of an X–H, so that a free H₂'s or HF's reads up to about 200i cm⁻¹. "}, "known_errors": ["This sort of step missed our check against measurements. Against 4 measured apparent activation energies, of silanes with silica's OH and of water with Al–CH₃, with zero-point terms added, r²SCAN+rVV10 was off by 0.27 eV on average (31% of their mean size), and too low in 2. On the same structures the error was 0.26 eV (30%) in HSE06-D3(BJ), 0.28 eV (33%) in rev-vdW-DF2, 0.48 eV (56%) in RPBE. Of 5 differences over 0.3 eV between those cases, r²SCAN+rVV10 had the right sign in 3, and was off by 0.45 eV (55%) on average. One reference was measured in supercritical CO₂, and one is our slope through two measured rates. No barrier of a metal precursor, or on a nitride, was checked. As a rough test of energies, one molecule's ligand exchanges in r²SCAN+rVV10 released this share of a whole cycle's measured heat, which includes the film's condensation: 72% for Al₂O₃. These checks, and any counts of repeated searches, are from calculations in our DFT code, another code. On our DFT code's structures for 81 cases, VASP's barriers and energies differed from that code's by a mean 0.016 eV in r²SCAN+rVV10 (1.4% of their mean size), by 0.009 eV or less in HSE06-D3(BJ) and RPBE (under 1%), and by 0.031 eV in rev-vdW-DF2 (3%). In the 38 quickest of 64 cases that were repeated whole, r²SCAN+rVV10's values differed by a median 0.013 eV (1%). But three of those searches ended with another path or site, and had values up to fourfold, or 1.5 eV, apart.", "In 97 random steps of this kind, searched with one potential, a second search with twice the tries found a path more than 0.1 eV lower, or one with no barrier, in 16, where barriers averaged 0.9 eV. Three slower ones hadn't ended, and neither search can find a mechanism that wasn't among its routes.", "In our DFT code, a finer k-mesh moved barriers and reaction energies by under 0.01 eV on average (under 1%), and by 0.17 eV at most.", "Energies are electronic ones, extrapolated to no smearing, with no zero-point, thermal or entropy terms and no spin–orbit coupling. They hold for this slab and coverage, and the slab's size wasn't varied for this case."], "reacting_bonds": {"site_and_mechanism": "at an OH bonded to one Si, with that group's own hydrogen", "bonds_to_form": ["H99–C107", "Si102–O98"], "bonds_to_break": ["O98–H99", "Si102–C107"]}, "outcome": "Two saddles were found on the path.", "values": [{"quantity": "barrier", "definition": "The energy of saddle 2 less that of the adsorbed complex. It's the path's largest rise from a minimum to a later saddle. The path itself starts 0.13 eV above the latter, and no barrier between those two was calculated. In CCSD(T) on a cluster and ωB97M-V on a cluster, another of the path's saddles or minima gives a larger value, which is the one given.", "eV": {"r²SCAN+rVV10": 1.57, "CCSD(T) on a cluster": 1.79, "HSE06-D3(BJ)": 1.71, "rev-vdW-DF2": 1.38, "RPBE": 1.49, "ωB97M-V on a cluster": 1.67}, "agreement": "The slab's 3 methods with dispersion span 0.33 eV, or 21% of r²SCAN+rVV10's value.", "zero_point_term_to_add_eV": {"r²SCAN+rVV10": -0.05}}, {"quantity": "saddle's energy from the gas", "definition": "The energy of saddle 2 less that of the reactants apart. It's negative where the saddle lies below the gas's level. In CCSD(T) on a cluster and ωB97M-V on a cluster, another of the path's saddles or minima gives a larger value, which is the one given.", "eV": {"r²SCAN+rVV10": 0.95, "CCSD(T) on a cluster": 1.1, "HSE06-D3(BJ)": 0.99, "rev-vdW-DF2": 0.79, "RPBE": 1.86, "ωB97M-V on a cluster": 0.98}, "agreement": "The slab's 3 methods with dispersion agree on the sign, and span 0.20 eV, or 21% of r²SCAN+rVV10's value. RPBE, without dispersion, has the same sign as r²SCAN+rVV10.", "zero_point_term_to_add_eV": {"r²SCAN+rVV10": 0.01}}, {"quantity": "reverse barrier", "definition": "The energy of saddle 2 less that of the path's end. It's the largest such rise on the way back from the path's end. In CCSD(T) on a cluster and ωB97M-V on a cluster, another of the path's saddles or minima gives a larger value, which is the one given.", "eV": {"r²SCAN+rVV10": 2.73, "CCSD(T) on a cluster": 2.96, "HSE06-D3(BJ)": 2.78, "rev-vdW-DF2": 2.49, "RPBE": 2.79, "ωB97M-V on a cluster": 2.81}, "agreement": "The slab's 3 methods with dispersion span 0.29 eV, or 11% of r²SCAN+rVV10's value.", "zero_point_term_to_add_eV": {"r²SCAN+rVV10": -0.01}}, {"quantity": "largest rise", "definition": "Each method's own largest rise from one state to a later one, between the reactants and the products, among the states that it calculated. In r²SCAN+rVV10 it's from the adsorbed complex to saddle 2.", "eV": {"r²SCAN+rVV10": 1.57, "CCSD(T) on a cluster": 1.79, "HSE06-D3(BJ)": 1.71, "rev-vdW-DF2": 1.38, "RPBE": 1.86, "ωB97M-V on a cluster": 1.67}, "agreement": "The slab's 3 methods with dispersion span 0.33 eV, or 21% of r²SCAN+rVV10's value.", "zero_point_term_to_add_eV": {"r²SCAN+rVV10": -0.05}}, {"quantity": "adsorption energy", "definition": "The energy of the adsorbed complex less that of the reactants apart. It's negative where the gas binds, before it reacts. Only places near the reacting sites were searched.", "eV": {"r²SCAN+rVV10": -0.62, "CCSD(T) on a cluster": -0.69, "HSE06-D3(BJ)": -0.71, "rev-vdW-DF2": -0.59, "RPBE": 0.37, "ωB97M-V on a cluster": -0.7}, "agreement": "The slab's 3 methods with dispersion agree on the sign, and span 0.12 eV, or 19% of r²SCAN+rVV10's value. RPBE, without dispersion, has the opposite sign to r²SCAN+rVV10.", "zero_point_term_to_add_eV": {"r²SCAN+rVV10": 0.05}}, {"quantity": "reaction energy", "definition": "The energy of the products apart less that of the reactants apart. It's negative where the step releases energy. The surface after was relaxed from this path's end, and may not be in its lowest form.", "eV": {"r²SCAN+rVV10": -1.56, "CCSD(T) on a cluster": -1.61, "HSE06-D3(BJ)": -1.52, "rev-vdW-DF2": -1.47, "RPBE": -1.11, "ωB97M-V on a cluster": -1.58}, "agreement": "The slab's 3 methods with dispersion agree on the sign, and span 0.09 eV, or 6% of r²SCAN+rVV10's value. RPBE, without dispersion, has the same sign as r²SCAN+rVV10.", "zero_point_term_to_add_eV": {"r²SCAN+rVV10": 0.0}}, {"quantity": "reaction energy to the lowest product found", "definition": "The same equation's energy, to the lowest product of a separate search over sites and conformers, which a learned potential proposed and DFT relaxed. No path to that product was calculated. This case's series take this value. Its route or site, before it relaxed: at an OH bonded to one Si, with that group's own hydrogen. In it O92 is bonded to Si71 and Si102; Si102 is bonded to O92, C115, C103 and C111. It's the lower of the two in r²SCAN+rVV10, but in RPBE the product of the plain reaction energy lies lower.", "eV": {"r²SCAN+rVV10": -1.62, "HSE06-D3(BJ)": -1.61, "rev-vdW-DF2": -1.52, "RPBE": -0.95}, "agreement": "The slab's 3 methods with dispersion agree on the sign, and span 0.10 eV, or 6% of r²SCAN+rVV10's value. RPBE, without dispersion, has the same sign as r²SCAN+rVV10."}, {"quantity": "reaction energy before anything leaves", "definition": "The energy of the path's end less that of the reactants apart.", "eV": {"r²SCAN+rVV10": -1.79, "CCSD(T) on a cluster": -1.86, "HSE06-D3(BJ)": -1.79, "rev-vdW-DF2": -1.7, "RPBE": -0.93, "ωB97M-V on a cluster": -1.84}, "agreement": "The slab's 3 methods with dispersion agree on the sign, and span 0.09 eV, or 5% of r²SCAN+rVV10's value. RPBE, without dispersion, has the same sign as r²SCAN+rVV10.", "zero_point_term_to_add_eV": {"r²SCAN+rVV10": 0.02}}, {"quantity": "desorption energy of what leaves", "definition": "The energy of the products apart less that of the path's end. It includes the surface's relaxation afterwards, and no barrier to it was searched for.", "eV": {"r²SCAN+rVV10": 0.23, "CCSD(T) on a cluster": 0.26, "HSE06-D3(BJ)": 0.27, "rev-vdW-DF2": 0.23, "RPBE": -0.18, "ωB97M-V on a cluster": 0.25}, "agreement": "The slab's 3 methods with dispersion agree on the sign, and span 0.04 eV, or 17% of r²SCAN+rVV10's value. RPBE, without dispersion, has the opposite sign to r²SCAN+rVV10.", "zero_point_term_to_add_eV": {"r²SCAN+rVV10": -0.02}}], "rate_constants": {"about": "log₁₀ of rates in s⁻¹ over one saddle at one site, by harmonic transition-state theory. Each takes its method's energies, and r²SCAN+rVV10's quantum vibrations of the atoms that the zero-point terms cover, with those under 50 cm⁻¹ raised to that. The spread is that of the methods with dispersion. It isn't the whole error, since tunnelling, other paths, anharmonic motion and the other atoms' entropy are left out. None is given where a barrier is too low for the theory, or from a molecule that the method binds by under 3kT. They haven't been checked against measurements, and aren't rates of growth or etching.", "tables": [{"of": "From the gas over saddle 2. It's for a free site and an ideal gas at 1 Torr, and holds while adsorbed molecules mostly desorb again. None is given where they would mostly fill the site.", "rates": [{"celsius": 100, "log10_per_second": {"r²SCAN+rVV10": -11.8, "CCSD(T) on a cluster": -13.7, "HSE06-D3(BJ)": -12.4, "rev-vdW-DF2": -9.7, "RPBE": -24.1, "ωB97M-V on a cluster": -11.8}, "spread_in_decades": 4.0}, {"celsius": 200, "log10_per_second": {"r²SCAN+rVV10": -8.9, "CCSD(T) on a cluster": -10.4, "HSE06-D3(BJ)": -9.4, "rev-vdW-DF2": -7.3, "RPBE": -18.7, "ωB97M-V on a cluster": -8.9}, "spread_in_decades": 3.1}, {"celsius": 300, "log10_per_second": {"r²SCAN+rVV10": -7.0, "CCSD(T) on a cluster": -8.2, "HSE06-D3(BJ)": -7.4, "rev-vdW-DF2": -5.6, "RPBE": -15.1, "ωB97M-V on a cluster": -7.0}, "spread_in_decades": 2.6}, {"celsius": 400, "log10_per_second": {"r²SCAN+rVV10": -5.6, "CCSD(T) on a cluster": -6.7, "HSE06-D3(BJ)": -6.0, "rev-vdW-DF2": -4.5, "RPBE": -12.5, "ωB97M-V on a cluster": -5.7}, "spread_in_decades": 2.2}]}, {"of": "From the adsorbed complex over saddle 2. The molecule can desorb instead, so this doesn't rank gases by how readily they react.", "rates": [{"celsius": 100, "log10_per_second": {"r²SCAN+rVV10": -7.6, "CCSD(T) on a cluster": -10.4, "HSE06-D3(BJ)": -9.5, "rev-vdW-DF2": -5.1, "RPBE": null, "ωB97M-V on a cluster": -8.7}, "spread_in_decades": 5.3}, {"celsius": 200, "log10_per_second": {"r²SCAN+rVV10": -3.2, "CCSD(T) on a cluster": -5.4, "HSE06-D3(BJ)": -4.7, "rev-vdW-DF2": -1.2, "RPBE": null, "ωB97M-V on a cluster": -4.0}, "spread_in_decades": 4.2}, {"celsius": 300, "log10_per_second": {"r²SCAN+rVV10": -0.3, "CCSD(T) on a cluster": -2.1, "HSE06-D3(BJ)": -1.5, "rev-vdW-DF2": 1.3, "RPBE": null, "ωB97M-V on a cluster": -1.0}, "spread_in_decades": 3.4}, {"celsius": 400, "log10_per_second": {"r²SCAN+rVV10": 1.7, "CCSD(T) on a cluster": 0.2, "HSE06-D3(BJ)": 0.7, "rev-vdW-DF2": 3.1, "RPBE": null, "ωB97M-V on a cluster": 1.2}, "spread_in_decades": 2.9}]}, {"of": "Backwards from the path's end over saddle 2. The molecule can desorb instead, so this doesn't rank gases by how readily they react.", "rates": [{"celsius": 100, "log10_per_second": {"r²SCAN+rVV10": -25.3, "CCSD(T) on a cluster": -28.2, "HSE06-D3(BJ)": -25.9, "rev-vdW-DF2": -22.1, "RPBE": null, "ωB97M-V on a cluster": -26.0}, "spread_in_decades": 6.1}, {"celsius": 200, "log10_per_second": {"r²SCAN+rVV10": -17.6, "CCSD(T) on a cluster": -19.9, "HSE06-D3(BJ)": -18.1, "rev-vdW-DF2": -15.0, "RPBE": null, "ωB97M-V on a cluster": -18.1}, "spread_in_decades": 4.9}, {"celsius": 300, "log10_per_second": {"r²SCAN+rVV10": -12.5, "CCSD(T) on a cluster": -14.4, "HSE06-D3(BJ)": -13.0, "rev-vdW-DF2": -10.4, "RPBE": null, "ωB97M-V on a cluster": -13.0}, "spread_in_decades": 4.0}, {"celsius": 400, "log10_per_second": {"r²SCAN+rVV10": -9.0, "CCSD(T) on a cluster": -10.6, "HSE06-D3(BJ)": -9.4, "rev-vdW-DF2": -7.2, "RPBE": null, "ωB97M-V on a cluster": -9.4}, "spread_in_decades": 3.4}]}]}, "notes": ["The search met a form of the surface 0.02 eV below the one that it began from, and energies count from the lower. A state that doesn't share that form may be too high by about as much.", "HSE06-D3(BJ)'s exact exchange is on VASP's coarser grid (PRECFOCK = Fast). "], "states": {"about": "All of these are r²SCAN+rVV10's, unless a key names another method. An atom's number is its place in the cell, and a bonded neighbour is any atom within about 1.3 times the sum of the covalent radii, which at a saddle can be a mere contact. Energies count from the surface before the step, with any arriving gas far away. An imaginary wavenumber is from DFT's curvature along a direction that the optimiser's model gave, so its size is roughly a lower limit. Stiff vibrations are the harmonic ones above 1300 cm⁻¹, of the atoms around the reacting bonds alone. A slab's gap and edges are those of the whole thin slab at its k-points, surface states and underside included, so they aren't the material's own. Where a molecule has no bound empty level, its LUMO is a state of its box. The dipole is the whole cell's, and is positive where its positive end is on top. Bader's charges are from VASP's smooth valence density, in basins that critic2 found, and in tests lay up to 0.23 e from those of our DFT code (about 6% of Si's, and 10% of H's). ", "in_order": [{"state": "the surface before the step", "is": "a minimum", "lengths_Å": {"O98–H99": 0.96}, "stiff_vibrations_per_cm": [3854], "bonded_neighbours_Å": {"O98": "H99 0.96, Si74 1.63", "H99": "O98 0.96"}, "bader_charges_e": {"O98": -1.46, "H99": 0.68}, "gap_eV": {"r²SCAN+rVV10": 6.16, "HSE06-D3(BJ)": 7.28}, "band_edges_from_the_vacuum_eV": {"r²SCAN+rVV10": {"highest_filled": -7.91, "lowest_empty": -1.75}, "HSE06-D3(BJ)": {"highest_filled": -8.87, "lowest_empty": -1.59}}, "dipole_e_Å": -0.36}, {"state": "the arriving gas", "is": "a molecule of SiC₄H₁₂", "lengths_Å": {"Si102–C107": 1.87}, "bonded_neighbours_Å": {"Si102": "C107 1.87, C111 1.87, C103 1.87, C115 1.87", "C107": "H109 1.09, H108 1.09, H110 1.09, Si102 1.87"}, "bader_charges_e": {"Si102": 2.8, "C107": -0.69}, "homo_lumo_gap_eV": {"r²SCAN+rVV10": 7.05, "HSE06-D3(BJ)": 7.36}}, {"state": "the adsorbed complex", "is": "a minimum off the path, the lowest that was found with the gas whole, which may lie at another site", "energy_eV": -0.62, "lengths_Å": {"Si102–C107": 1.87, "C111–H101": 2.16, "H114–H101": 2.01}, "bonded_neighbours_Å": {"H101": "O100 0.97", "Si102": "C107 1.87, C115 1.87, C103 1.87, C111 1.89", "C107": "H109 1.09, H110 1.09, H108 1.09, Si102 1.87", "C111": "H112 1.09, H113 1.10, H114 1.10, Si102 1.89", "H114": "C111 1.10"}, "bader_charges_e": {"H101": 0.66, "Si102": 2.8, "C107": -0.73, "C111": -0.66, "H114": -0.02, "sum over the atoms from the gas": 0.04}, "gap_eV": {"r²SCAN+rVV10": 5.41, "HSE06-D3(BJ)": 6.24}, "dipole_e_Å": -0.45}, {"state": "the path's start", "is": "a minimum", "energy_eV": -0.49, "lengths_Å": {"H99–C107": 3.5, "Si102–O98": 3.74, "O98–H99": 0.96, "Si102–C107": 1.87}}, {"state": "saddle 1", "is": "a saddle", "energy_eV": 0.88, "lengths_Å": {"H99–C107": 1.21, "Si102–O98": 3.1, "O98–H99": 1.62, "Si102–C107": 2.09}, "angles_deg": {"O98–H99–C107": 163, "Si102–C107–H99": 68, "H99–O98–Si102": 34, "C107–Si102–O98": 62}, "bonded_neighbours_Å": {"O98": "Si74 1.58", "H99": "C107 1.21", "Si102": "C103 1.84, C111 1.85, C115 1.85, C107 2.09", "C107": "H109 1.09, H110 1.09, H108 1.10, H99 1.21, Si102 2.09"}, "bader_charges_e": {"O98": -1.49, "H99": 0.3, "Si102": 2.75, "C107": -0.62}, "gap_eV": {"r²SCAN+rVV10": 5.64, "HSE06-D3(BJ)": 6.68}, "dipole_e_Å": -0.12}, {"state": "intermediate 1", "is": "a minimum", "energy_eV": 0.86, "lengths_Å": {"H99–C107": 1.14, "Si102–O98": 3.28, "O98–H99": 2.04, "Si102–C107": 2.22}}, {"state": "saddle 2", "is": "a saddle", "energy_eV": 0.95, "lengths_Å": {"H99–C107": 1.13, "Si102–O98": 2.7, "O98–H99": 2.16, "Si102–C107": 2.59}, "angles_deg": {"O98–H99–C107": 163, "Si102–C107–H99": 43, "H99–O98–Si102": 45, "C107–Si102–O98": 76}, "bonded_neighbours_Å": {"O98": "Si74 1.58", "H99": "C107 1.13", "Si102": "C103 1.83, C111 1.84, C115 1.85", "C107": "H110 1.09, H109 1.09, H108 1.09, H99 1.13"}, "bader_charges_e": {"O98": -1.51, "H99": -0.14, "Si102": 2.7, "C107": -0.14}, "gap_eV": {"r²SCAN+rVV10": 4.58, "HSE06-D3(BJ)": 5.71}, "dipole_e_Å": -0.01}, {"state": "the path's end", "is": "a minimum", "energy_eV": -1.79, "lengths_Å": {"H99–C107": 1.09, "Si102–O98": 1.68, "O98–H99": 2.9, "Si102–C107": 4.56}, "bonded_neighbours_Å": {"O98": "Si74 1.61, Si102 1.68", "H99": "C107 1.09", "Si102": "O98 1.68, C115 1.85, C111 1.86, C103 1.86", "C107": "H99 1.09, H110 1.09, H108 1.09, H109 1.09"}, "bader_charges_e": {"O98": -1.63, "H99": 0.01, "Si102": 2.9, "C107": -0.07}, "gap_eV": {"r²SCAN+rVV10": 5.96, "HSE06-D3(BJ)": 6.83}, "dipole_e_Å": -0.23}, {"state": "the surface after the step", "is": "a minimum", "lengths_Å": {"Si102–O98": 1.69}, "bonded_neighbours_Å": {"O98": "Si74 1.61, Si102 1.69", "Si102": "O98 1.69, C115 1.85, C111 1.86, C103 1.86"}, "bader_charges_e": {"O98": -1.62, "Si102": 2.9}, "gap_eV": {"r²SCAN+rVV10": 6.02, "HSE06-D3(BJ)": 6.89}, "band_edges_from_the_vacuum_eV": {"r²SCAN+rVV10": {"highest_filled": -7.58, "lowest_empty": -1.56}, "HSE06-D3(BJ)": {"highest_filled": -8.25, "lowest_empty": -1.36}}, "dipole_e_Å": -0.22}, {"state": "the leaving gas", "is": "a molecule of CH₄", "lengths_Å": {"H99–C107": 1.09}, "bonded_neighbours_Å": {"H99": "C107 1.09", "C107": "H109 1.09, H99 1.09, H108 1.09, H110 1.09"}, "bader_charges_e": {"H99": -0.01, "C107": 0.06}, "homo_lumo_gap_eV": {"r²SCAN+rVV10": 9.67, "HSE06-D3(BJ)": 10.15}}]}, "structures": {"about": "Positions in Å of the reacting groups and the atoms that hold them, with the vacuum along +z. The slab is periodic in its plane, so two bonded atoms may be printed a cell apart. The minima and saddles are r²SCAN+rVV10's.", "the path's start": "Si74 7.41 1.83 14.84; O98 7.27 2.80 16.15; H99 6.42 2.78 16.61; Si102 4.12 4.79 16.44; C103 5.45 5.26 17.67; H104 5.07 5.16 18.69; H105 5.74 6.31 17.52; H106 6.38 4.68 17.62; C107 4.67 5.12 14.68; H108 5.60 4.61 14.42; H109 3.91 4.79 13.97; H110 4.83 6.19 14.52; C111 3.66 2.97 16.61; H112 4.44 2.26 16.28; H113 2.79 2.76 15.97; H114 3.39 2.71 17.63; C115 2.61 5.81 16.84; H116 2.31 5.67 17.89; H117 1.75 5.54 16.22; H118 2.81 6.88 16.70", "saddle 1": "Si74 7.33 1.97 14.87; O98 7.13 3.05 16.00; H99 5.86 3.97 15.56; Si102 4.56 4.51 16.94; C103 5.91 5.23 17.96; H104 5.53 5.41 18.97; H105 6.26 6.18 17.55; H106 6.76 4.54 18.02; C107 5.11 4.67 14.93; H108 5.78 4.43 14.09; H109 4.13 4.30 14.60; H110 5.16 5.76 15.02; C111 4.13 2.75 17.25; H112 5.02 2.11 17.19; H113 3.39 2.37 16.54; H114 3.70 2.66 18.25; C115 3.06 5.61 16.86; H116 2.62 5.69 17.86; H117 2.28 5.21 16.20; H118 3.31 6.62 16.52", "saddle 2": "Si74 7.32 1.99 14.87; O98 7.08 3.06 16.01; H99 5.58 4.30 15.07; Si102 4.73 4.13 16.79; C103 5.96 5.03 17.81; H104 5.43 5.45 18.68; H105 6.38 5.87 17.25; H106 6.77 4.38 18.14; C107 4.95 4.83 14.31; H108 5.65 4.78 13.47; H109 4.04 4.28 14.07; H110 4.75 5.87 14.58; C111 4.36 2.34 16.95; H112 5.21 1.78 17.33; H113 4.09 1.91 15.98; H114 3.50 2.24 17.61; C115 3.15 5.10 16.64; H116 2.66 5.03 17.62; H117 2.45 4.68 15.91; H118 3.30 6.15 16.42", "the path's end": "Si74 7.40 1.84 14.84; O98 7.27 2.82 16.11; H99 5.55 4.76 14.80; Si102 6.86 2.82 17.74; C103 8.47 2.92 18.67; H104 8.30 2.94 19.75; H105 9.02 3.82 18.41; H106 9.10 2.05 18.45; C107 4.62 4.68 14.24; H108 4.83 4.80 13.17; H109 4.17 3.70 14.41; H110 3.94 5.47 14.56; C111 5.94 1.25 18.12; H112 6.55 0.37 17.92; H113 5.03 1.18 17.52; H114 5.65 1.23 19.17; C115 5.82 4.34 17.99; H116 5.60 4.50 19.05; H117 4.87 4.25 17.45; H118 6.33 5.23 17.62"}, "run_times": ["search for the step's paths with the learned potential PET-MAD and D3(BJ) (118 atoms): 7,215 s on 16 vCPUs (AMD EPYC).", "first guesses at the step's saddles with the learned potential PET-MAD and D3(BJ) (118 atoms): 718 s on 16 vCPUs (AMD EPYC).", "searches for saddles and their ends with a learned potential, and not DFT, 3 runs (118 atoms): 56 to 256 s each on one shared H100.", "relaxations with a learned potential, and not DFT, 2 runs (113 to 118 atoms): 38 to 65 s each on one shared H100.", "checks of the proposed structures with the learned potential PET-MAD and D3(BJ), 2 runs (118 atoms): 57 to 286 s each on 8 vCPUs (Intel Xeon).", "search for the lowest product with the learned potential PET-MAD and D3(BJ) (118 atoms): 507 s on 16 vCPUs (AMD EPYC).", "single points of a molecule or a capped cluster in HSE06-D3(BJ), ωB97M-V, r²SCAN+rVV10, in a triple-zeta basis, in PySCF, 8 runs (5 to 23 atoms): 13 to 170 s each on 8 vCPUs (Intel Xeon).", "CCSD(T) of a molecule or a capped cluster in a triple-zeta basis, with MP2 in a quadruple-zeta one, in PySCF, 4 runs (5 to 18 atoms): 9 to 157 s each on 8 vCPUs (AMD EPYC, Intel Xeon).", "CCSD(T) of a molecule or a capped cluster in a triple-zeta basis, with MP2 in a quadruple-zeta one, in PySCF, 4 runs (23 atoms): 318 to 409 s each on 16 vCPUs (Intel Xeon)."]}